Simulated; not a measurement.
{"subject": "a clean grain boundary", "material": "Ga2O3 (β phase)", "boundary": "(311) twin boundary", "method": "Plane-wave PAW DFT in our DFT code, at 0 K, without vibrations or spin–orbit coupling. The cell is a periodic bicrystal of 160 atoms, with two equivalent boundaries about 17 Å apart. r²SCAN relaxed its atoms (to 0.01 eV/Å, from a shaken start in place of the program's test for saddles) and its third vector, with the other two held at r²SCAN's bulk lattice. The boundary's energy is the bicrystal's excess over the perfect crystal, on the same k-points in the plane. The work of separation is the energy to part one boundary into two faces in the same repeat, so it has no plastic work and no larger reconstruction. The faces are as the cut leaves them, and may keep part of the boundary. They may also be rough, or rebuild within that repeat as they relax. r²SCAN relaxed the faces on a coarser mesh, and their energy is on the bicrystal's. The values in HSE06 and PBEsol are single points on r²SCAN's structures, scaled evenly to each method's own bulk volume. The bicrystal's mesh has 8 k-points (6 in HSE06), a Gaussian smearing of 0.01 eV is extrapolated to none, and the smooth cutoff's middle is 540 eV in r²SCAN, 510 eV in HSE06 and 510 eV in PBEsol. The search for lower electronic states was on for these energies.", "search": "Potentials only proposed the structures. 5,033 trials, many with annealing, varied the grains' slide and the boundary's number of atoms, in one coincidence cell alone, at the crystal's own composition. Most ran on the learned potential NEP89, and the learned potential PET-MAD ranked the best. The first two searches, which were independent, did not end on the same energy. r²SCAN relaxed 4 candidates, and this is the lowest that ended soundly, or the simplest within 0.003 J/m² plus 0.7% of it. The cut is the weaker in r²SCAN of the two weakest that the potential found in 236 trials. It tried flat and wavy cuts, and others from annealing which side each atom goes to, on a fitted count of broken bonds.", "lab_check": "Too few measurements could be compared to pass or fail our energies of oxides' boundaries. The mean error of r²SCAN was 0.83 J/m² for 2 loosely measured polycrystals, MgO and Al₂O₃ (45% of their size). Two or three ordered boundaries stood for each.", "our_tests": "These are of samples from all our crystals. Of 62 boundaries searched again, about three times as long and from other seeds, 4 fell by 3 to 5% in energy and no other by over 1%. In 30, grains 1.7 times as thick changed the energy by 1.3% on average (at most 6.5%), and the excess volume by 0.03 Å (10% of its mean). Relaxing 13 again, with no symmetry and the program's own tolerances and test for saddles, left 12 within 0.5%, while one grain of the other transformed. On six, VASP's r²SCAN was within 3% of our DFT code's in the work of separation, and in the energy within 4%, or 0.003 J/m² for a twin of 0.02.", "doubts": ["Its work of separation is an upper bound, as a larger repeat or a further search may find a weaker cut.", "Some of these results are doubtful; see the notes after them."], "geometry": {"relation": "The upper grain is the lower one turned by 180° about the boundary's normal.", "disorientation_deg": 92, "lower_grain's_directions": {"x": "[01-1]"}, "r²SCAN_lattice_constants_A": [12.257, 3.04, 5.809], "r²SCAN_beta_deg": 103.8, "space_group": "C2/m", "in_series": ["twins by 180° about the boundary's normal"]}, "boundary_energy_J_m2": {"r²SCAN": 1.399, "HSE06": 1.387, "PBEsol": 1.285}, "work_of_separation_J_m2": {"r²SCAN": 1.79, "HSE06": 1.48, "PBEsol": 1.62}, "agreement": "The methods agree on the sign of the boundary's energy, and span 8% of r²SCAN's value. The methods agree on the sign of the work of separation, and span 17% of r²SCAN's value.", "r²SCAN_plain_faces": {"about": "r²SCAN relaxed the perfect crystal's slab, 14 Å thick or more and in its smallest repeat, at the flat cut on this plane that the potential found weakest. Where the grains' planes differ, it's the mean of their two slabs. Those faces may be polar, and then lie far above the reconstructed ones that a real crystal would have. The work to those faces is the work of that cleaving less the boundary's energy.", "work_of_cleaving_the_perfect_crystal_J_m2": 3.18, "work_of_separation_to_those_faces_J_m2": 1.78}, "r²SCAN_form": {"about": "A bond joins unlike atoms within 2.6 Å, so any between like atoms go uncounted. An atom is disturbed if its nearest shells, of twelve or more atoms, lie, as a root mean square, over a tenth of the shortest bond from their places in either grain. A hole's radius is the distance from its middle to the nearest nucleus. Counts are for one boundary.", "excess_volume_A3_per_A2": 0.14, "repeat_in_coincidence_cells": 1, "repeat's_area_A2": 49.8, "the_boundary's_plane_is": "a glide plane", "disturbed_atoms_per_nm2": 68.3, "net_bonds_missing_per_nm2": 4.0, "bonds_cut_in_separation_per_nm2": 22.1, "shortest_distances_A": {"bicrystal": {"Ga–Ga": 2.91, "Ga–O": 1.8, "O–O": 2.49}, "bulk": {"Ga–Ga": 3.04, "Ga–O": 1.83, "O–O": 2.62}}, "roomiest_hole's_radius_A": {"bicrystal": 2.03, "bulk": 1.92}}, "r²SCAN_sites": {"about": "The 12 most disturbed of the boundary's unlike sites, and then the bulk's. The bulk's charges and moments are each element's mean.", "columns": ["element", "height_over_the_boundary_A", "in_each_repeat", "bonds", "shortest_bond_A", "mean_bond_A", "voronoi_volume_A3", "bader_charge_e"], "rows": [["O", 0.26, 2, 3, 1.84, 1.9, 12.3, -1.3], ["O", 0.69, 2, 3, 1.85, 1.89, 10.9, -1.32], ["Ga", 0.23, 2, 5, 1.84, 1.95, 9.2, 1.96], ["Ga", 0.37, 2, 5, 1.91, 1.98, 9.5, 2.0], ["O", 0.48, 2, 3, 1.86, 1.89, 11.9, -1.31], ["O", 2.03, 2, 3, 1.87, 1.89, 11.9, -1.32], ["O", 1.61, 2, 3, 1.8, 1.9, 11.9, -1.32], ["Ga", 2.86, 2, 5, 1.86, 1.94, 9.2, 2.0], ["O", 1.49, 2, 4, 1.86, 2.02, 10.6, -1.32], ["Ga", 1.31, 2, 4, 1.82, 1.85, 10.0, 1.92], ["Ga", 3.03, 2, 4, 1.85, 1.87, 9.8, 1.95], ["Ga", 1.88, 2, 6, 1.88, 1.97, 7.9, 2.03], ["Ga", "bulk", null, 4, 1.83, 1.84, 9.9, 1.99], ["Ga", "bulk", null, 6, 1.94, 2.0, 8.1, 1.99], ["O", "bulk", null, 3, 1.83, 1.91, 12.2, -1.33], ["O", "bulk", null, 4, 1.87, 2.01, 10.8, -1.33], ["O", "bulk", null, 3, 1.84, 1.87, 11.5, -1.33]]}, "band_edges_eV": {"about": "The bicrystal's levels are of its sampled k-points alone, which can miss their extremes by tenths of an eV, and a level within about 0.05 eV of an edge can't be told from it. The grains' edges are the perfect crystal's, aligned by the potentials at the atoms in their middles, and where the grains differ, the edge nearer to midgap is taken, and their offset alone narrows the cell's gap. A level beyond its edge, or a gap wider than the crystal's, comes from that sampling or the thin grains, and means only that no level was found in the gap there.", "r²SCAN": {"gap": 2.73, "the_perfect_crystal's_gap": 3.03, "highest_filled_level_over_the_valence_edge": 0.08, "lowest_empty_level_over_the_conduction_edge": -0.22}, "HSE06": {"gap": 3.88, "the_perfect_crystal's_gap": 4.18, "highest_filled_level_over_the_valence_edge": 0.07, "lowest_empty_level_over_the_conduction_edge": -0.23}, "PBEsol": {"gap": 1.98, "the_perfect_crystal's_gap": 2.23, "highest_filled_level_over_the_valence_edge": 0.08, "lowest_empty_level_over_the_conduction_edge": -0.18}}, "r²SCAN_other_forms": [{"repeat_in_coincidence_cells": 1, "boundary_energy_J_m2": 1.437, "excess_volume_A3_per_A2": 0.99}, {"repeat_in_coincidence_cells": 1, "boundary_energy_J_m2": 1.452, "excess_volume_A3_per_A2": 0.73}], "r²SCAN_structure": {"about": "The relaxed bicrystal, in Cartesian Å. One boundary lies at z = 17.03, and the other at about 0.", "cell": [[6.556, 0.0, 0.0], [0.818, 7.595, 0.0], [0.0, 0.0, 34.055]], "atoms": ["Ga 6.25 1.48 0.23", "O 3.46 7.33 0.26", "Ga 5.13 6.42 0.37", "O 4.25 4.72 0.48", "O 4.52 1.94 0.69", "Ga 1.00 4.20 1.31", "O 2.33 2.90 1.49", "O 1.74 5.84 1.61", "Ga 4.21 3.47 1.88", "O 0.26 1.24 2.03", "O 5.50 6.73 2.35", "O 6.06 3.96 2.36", "Ga 1.93 1.64 2.86", "Ga 5.32 0.73 3.03", "O 4.01 2.06 3.26", "Ga 2.34 5.98 3.29", "O 3.73 4.71 3.43", "Ga 5.65 5.30 3.71", "O 2.25 0.01 3.75", "O 1.68 2.84 4.25", "O 0.86 5.77 4.38", "O 6.09 0.87 4.74", "Ga 3.51 3.22 4.81", "O 5.44 3.80 5.18", "Ga 6.75 2.51 5.27", "O 5.11 6.40 5.44", "Ga 2.89 0.03 5.50", "Ga 7.05 6.93 5.90", "O 3.61 1.66 5.96", "O 3.12 4.48 6.21", "O 2.25 7.40 6.59", "Ga 4.92 4.90 6.81", "O 0.92 2.57 6.96", "O 6.85 5.46 7.23", "Ga 1.69 4.20 7.32", "O 5.68 0.47 7.64", "Ga 4.27 1.69 7.67", "O 5.01 3.34 8.00", "Ga 1.06 1.02 8.09", "O 4.54 6.15 8.25", "O 2.83 1.45 8.78", "Ga 6.31 6.58 8.94", "O 2.36 4.25 9.02", "Ga 3.10 5.90 9.36", "O 1.69 7.12 9.39", "Ga 5.69 3.39 9.71", "O 0.52 2.14 9.80", "O 6.46 5.02 10.06", "Ga 2.45 2.70 10.21", "O 5.12 0.19 10.44", "O 4.25 3.12 10.82", "O 3.77 5.93 11.06", "Ga 0.32 0.66 11.13", "Ga 4.48 7.56 11.53", "O 2.27 1.19 11.58", "Ga 0.62 5.08 11.76", "O 1.94 3.79 11.85", "Ga 3.86 4.37 12.21", "O 1.28 6.72 12.29", "O 6.52 1.82 12.64", "O 5.69 4.75 12.78", "O 5.13 7.58 13.28", "Ga 1.72 2.29 13.32", "O 3.65 2.89 13.60", "Ga 5.03 1.62 13.74", "O 3.37 5.53 13.77", "Ga 2.06 6.86 14.00", "Ga 5.44 5.96 14.17", "O 1.31 3.63 14.67", "O 1.88 0.86 14.68", "O 7.12 6.35 15.00", "Ga 3.16 4.12 15.14", "O 5.64 1.76 15.42", "O 5.05 4.70 15.53", "Ga 6.37 3.40 15.72", "O 2.86 5.65 16.34", "O 3.13 2.88 16.55", "Ga 2.25 1.18 16.66", "O 3.92 0.26 16.76", "Ga 1.13 6.12 16.80", "Ga 4.41 6.12 17.25", "O 0.64 0.26 17.29", "Ga 5.52 1.18 17.40", "O 6.41 2.88 17.50", "O 6.14 5.65 17.72", "Ga 3.10 3.40 18.34", "O 1.77 4.70 18.52", "O 2.36 1.76 18.64", "Ga 6.44 4.12 18.91", "O 3.84 6.35 19.06", "O 5.15 0.86 19.38", "O 4.59 3.63 19.39", "Ga 2.16 5.96 19.88", "Ga 5.33 6.86 20.06", "O 6.64 5.53 20.29", "Ga 1.75 1.62 20.32", "O 0.37 2.89 20.45", "Ga 5.00 2.29 20.74", "O 1.85 7.58 20.78", "O 2.42 4.75 21.27", "O 3.24 1.82 21.41", "O 4.56 6.72 21.77", "Ga 0.58 4.37 21.84", "O 5.21 3.79 22.21", "Ga 3.90 5.08 22.29", "O 5.55 1.19 22.47", "Ga 1.21 7.56 22.53", "Ga 3.60 0.66 22.93", "O 7.05 5.93 22.99", "O 0.97 3.12 23.24", "O 1.84 0.19 23.62", "Ga 5.73 2.70 23.84", "O 3.18 5.02 23.99", "O 3.80 2.14 24.26", "Ga 2.41 3.39 24.34", "O 4.97 7.12 24.67", "Ga 6.38 5.90 24.69", "O 5.64 4.25 25.03", "Ga 3.03 6.58 25.11", "O 6.11 1.45 25.28", "O 1.26 6.15 25.81", "Ga 4.34 1.02 25.97", "O 1.74 3.34 26.05", "Ga 0.99 1.69 26.39", "O 2.41 0.47 26.41", "Ga 4.96 4.20 26.74", "O 3.58 5.46 26.83", "O 4.20 2.57 27.09", "Ga 1.64 4.90 27.24", "O 5.53 7.40 27.46", "O 6.40 4.48 27.84", "O 0.33 1.66 28.09", "Ga 3.77 6.93 28.15", "Ga 6.17 0.03 28.55", "O 1.83 6.40 28.61", "Ga 3.47 2.51 28.79", "O 2.16 3.80 28.87", "Ga 6.79 3.22 29.24", "O 2.81 0.87 29.31", "O 4.13 5.77 29.67", "O 4.96 2.84 29.81", "O 5.53 0.01 30.30", "Ga 2.38 5.30 30.34", "O 7.01 4.71 30.63", "Ga 5.62 5.98 30.76", "O 0.73 2.06 30.80", "Ga 2.04 0.73 31.02", "Ga 5.21 1.64 31.20", "O 2.79 3.96 31.70", "O 2.22 6.73 31.70", "O 3.54 1.24 32.03", "Ga 0.94 3.47 32.17", "O 5.01 5.84 32.45", "O 5.60 2.90 32.56", "Ga 4.28 4.20 32.75", "O 1.24 1.94 33.37", "O 0.97 4.72 33.58", "Ga 1.85 6.42 33.68", "O 6.74 7.33 33.79", "Ga 2.97 1.48 33.83"]}, "notes_on_the_results": {"doubts": ["Few or none of the search's random starts led straight to this form, so a lower one may well exist.", "On average its cut runs about 2 Å to one side of the boundary's plane, so one face may keep most or all of the boundary."]}, "run_times": ["search for the boundary's low forms, on the learned potential NEP89 (in LAMMPS) and the learned potential PET-MAD, 4 runs: 1,542 to 2,077 s each on 16 vCPUs (AMD EPYC).", "r²SCAN relaxation of the bulk, in our DFT code (10 atoms): 30 s on 16 vCPUs (AMD EPYC).", "r²SCAN relaxation of one form of the boundary, with single points of it and of the perfect crystal, in our DFT code, 4 runs (140 to 160 atoms): 137 to 243 s each on 16 vCPUs (AMD EPYC, Intel Xeon).", "r²SCAN single points of the bicrystal and the perfect crystal, in our DFT code (160 atoms): 367 s on 16 vCPUs (Intel Xeon).", "search for the weakest cut, on the learned potential PET-MAD (160 atoms): 332 s on 16 vCPUs (AMD EPYC).", "r²SCAN relaxation and single point of the cleaved cell, in our DFT code, 5 runs (70 to 160 atoms): 18 to 24 s each on one H100.", "search for the weakest cut, by annealing on broken bonds and then on the learned potential PET-MAD (160 atoms): 530 s on 16 vCPUs (Intel Xeon).", "HSE06 relaxation of the bulk, in our DFT code (10 atoms): 154 s on 16 vCPUs (AMD EPYC).", "HSE06 single points of the bicrystal and the perfect crystal, in our DFT code (160 atoms): 80 s on one H100.", "HSE06 single point of the cleaved cell, in our DFT code (160 atoms): 64 s on one H100.", "PBEsol relaxation of the bulk, in our DFT code (10 atoms): 39 s on 16 vCPUs (AMD EPYC).", "PBEsol single points of the bicrystal and the perfect crystal, in our DFT code (160 atoms): 12 s on one H100.", "PBEsol single point of the cleaved cell, in our DFT code (160 atoms): 14 s on one H100.", "r²SCAN single points of the bicrystal and the perfect crystal, in our DFT code, 2 runs (140 atoms): 12 to 13 s each on one H100.", "search for the perfect crystal's weakest flat cut, on the learned potential PET-MAD (70 atoms): 74 s on 8 vCPUs (AMD EPYC)."]}